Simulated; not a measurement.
{"formula": "MgHgSe2", "space_group": "P3m1", "property": "lattice thermal conductivity", "of": {"temperature_K": 300}, "method": {"name": "the phonons' Boltzmann equation with three-phonon, four-phonon and isotope scattering, and wave-like tunnelling between branches, on forces from r²SCAN+rVV10", "program": "The DFT code, phono3py 4.13 and FourPhonon 1.3, with our own scripts for the force constants", "known_error": "In our test of r²SCAN near 300 K on 7 crystals with such strongly damped phonons, it was typically a factor of 1.4 from the measured value, and mostly too low."}, "notes": ["Mg and Hg are ordered here on sites with like surroundings, over which a real sample may mix them at random. The conductivity is the ordered model's. Scattering by disorder is left out, so the disordered alloy's may be several times lower, above all where it mixes unlike masses.", "The conductivity is a mean over directions, for the perfect lattice as it is at 0 K, whether or not that survives to this temperature.", "The force constants were fitted to the forces in 150 randomly displaced supercells, with Born charges found by perturbation theory with r²SCAN.", "The strongest bonds set the cubic forces' share, which says little of a loosely held atom.", "The carriers' medians are weighted by the heat that each mode carries, and that of the free path needn't be the product of the other two. These medians follow whichever modes still carry the heat, so more scattering can raise them.", "The carriers' speed along a direction is only its part that way, and the figures that name no direction are of the mean.", "Branches are counted from the lowest at each wavevector.", "The phonons' mesh has 3,971 wavevectors, and a listed mode's share of the heat is that of all its equivalent wavevectors together. The modes nearest Γ also stand for the longer waves that the mesh misses, so their shares, and those of the lowest frequencies, depend on the mesh. The four-phonon rates are sampled at random, so the lifetime and share of a mode that is scattered mostly that way can be far off.", "Tunnelling between branches is in the conductivity, and is left out of the shares of the heat and of the medians.", "The grains' walls are taken to scatter every phonon. The values by axis within one grain have the bulk crystal's tunnelling.", "An element's sites are numbered in the order in which the structure lists them.", "Wavevectors q are in the reciprocal axes of the conventional cell.", "The values leave out spin–orbit coupling.", "The remaining notes are on the crystal's structure and ground state.", "Without spin–orbit coupling, a narrow gap in r²SCAN+rVV10 of a compound of Sb, Te, Hg or Tl can be too wide as well as too narrow."], "caution": "Some of these results are doubtful; see the notes after them.", "structure": {"cell": {"a": 4.279, "c": 6.94}, "sites": [["Mg", "1a", 0, 0, 0], ["Hg", "1b", "1/3", "2/3", 0.4892], ["Se", "1a", 0, 0, 0.6283], ["Se", "1b", "1/3", "2/3", 0.106]], "relaxed_in": "r²SCAN+rVV10", "starting_structure": "a calculated one from the Open Quantum Materials Database"}, "values": {"conductivity_W_per_m_K": 1.7, "conductivity_by_axis_W_per_m_K": {"a": 2.0, "b": 2.0, "c": 0.95}, "isotopically_pure_conductivity_W_per_m_K": 1.7, "conductivity_in_100_nm_grains_W_per_m_K": 1.3, "conductivity_by_axis_within_one_100_nm_grain_W_per_m_K": {"a": 1.6, "b": 1.6, "c": 0.58}, "frequency_below_which_heat_is_carried_in_100_nm_grains_cm-1": {"50%": 67, "90%": 97}, "percent_of_heat_by_the_lowest_three_branches_in_100_nm_grains": 29, "lattice_thermal_diffusivity_mm2_per_s": 1.2, "isochoric_heat_capacity_MJ_per_m3_K": 1.43, "heat_carriers": {"median_free_path_nm": 11, "median_speed_km_per_s": 1.9, "median_lifetime_ps": 4.9, "percent_of_heat_capacity_that_carries_half_the_heat": 2.8}, "heat_carriers_along_the_best_direction": {"median_speed_km_per_s": 1.5, "median_lifetime_ps": 4.6, "percent_of_heat_capacity_that_carries_half_the_heat": 1.9}, "heat_carriers_along_the_worst_direction": {"median_speed_km_per_s": 1.3, "median_lifetime_ps": 41, "percent_of_heat_capacity_that_carries_half_the_heat": 0.09}, "frequency_below_which_heat_is_carried_cm-1": {"50%": 59, "90%": 93}, "percent_of_heat_by_frequency_cm-1": {"0 to 20": 28, "20 to 40": 10, "40 to 60": 13, "60 to 80": 23, "80 to 100": 19, "100 to 120": 4, "over 120": 3}, "percent_of_heat_by_branch": {"1": 8, "2": 19, "3": 15, "4": 34, "5": 21, "6": 1, "7 to 12": 2}, "modes_that_carry_the_most_heat": [{"branch": 2, "at": "q = (1/19, 0, 0)", "equivalent_wavevectors": 6, "frequency_cm-1": 7, "speed_km_per_s": 1.5, "lifetime_ps": 370, "percent_of_heat": 5.7}, {"branch": 3, "at": "q = (1/19, 0, 0)", "equivalent_wavevectors": 6, "frequency_cm-1": 16, "speed_km_per_s": 3.0, "lifetime_ps": 46, "percent_of_heat": 2.7}, {"branch": 2, "at": "q = (1/19, 0, 1/11)", "equivalent_wavevectors": 6, "frequency_cm-1": 11, "speed_km_per_s": 2.0, "lifetime_ps": 110, "percent_of_heat": 2.6}, {"branch": 3, "at": "q = (0, 0, 1/11)", "equivalent_wavevectors": 2, "frequency_cm-1": 17, "speed_km_per_s": 3.7, "lifetime_ps": 71, "percent_of_heat": 2.2}, {"branch": 2, "at": "q = (0, 1/19, 1/11)", "equivalent_wavevectors": 6, "frequency_cm-1": 10, "speed_km_per_s": 1.8, "lifetime_ps": 91, "percent_of_heat": 1.7}, {"branch": 1, "at": "q = (1/19, 0, 0)", "equivalent_wavevectors": 6, "frequency_cm-1": 7, "speed_km_per_s": 1.3, "lifetime_ps": 150, "percent_of_heat": 1.6}, {"branch": 2, "at": "q = (1/19, 1/19, 0)", "equivalent_wavevectors": 6, "frequency_cm-1": 13, "speed_km_per_s": 1.4, "lifetime_ps": 120, "percent_of_heat": 1.1}, {"branch": 3, "at": "q = (1/19, 0, 1/11)", "equivalent_wavevectors": 6, "frequency_cm-1": 21, "speed_km_per_s": 2.8, "lifetime_ps": 25, "percent_of_heat": 1.1}], "heat_capacity_weighted_anharmonic_linewidth_percent_of_frequency": 7.0, "that_linewidth_without_four_phonon_scattering_percent": 4.4, "cubic_forces_at_classical_thermal_displacements_percent_of_harmonic": 27, "four_phonon_percent_of_heat_carrying_phonons_scattering": 37, "tunnelling_percent_of_conductivity": 5}, "ground_state": {"method": "r²SCAN+rVV10", "program": "dft", "energy_above_hull_meV_per_atom": 38, "magnetic_order": "none"}, "notes_on_the_results": {"notes": ["The conductivity would be 75% higher without four-phonon scattering, and 1% lower in the relaxation-time approximation. The rise without four-phonon scattering is more than those collisions' share suggests, partly since it rests on modes with little other scattering, which are sampled coarsely.", "Our own correction for the longest sound waves, which phono3py's mesh samples poorly, gives 8% of the conductivity.", "Tunnelling isn't calculated again for the mean values without four-phonon scattering, with one isotope of each element and in grains, but is held at 0.09 W/(m K).", "By the fitted force constants, the lowest optical mode at Γ is 31 cm⁻¹, moving the atoms mostly perpendicular to c, with 56% of its kinetic energy on Se (54% on Se2), 27% on Hg and 17% on Mg; and the lowest mode of the waves that double the cell, at M, is 13 cm⁻¹, moving the atoms mostly perpendicular to c, with 83% of its kinetic energy on Hg and 17% on Se (17% on Se1). Under 40 cm⁻¹ the fit can be off by tens of cm⁻¹, and can hide a weak instability.", "At 300 K its phonons are strongly damped. Heat then also shifts their frequencies, which is left out, and can change the value by a third or more.", "A separate calculation of its harmonic spectrum, by frozen waves, found no imaginary mode at its own wavevectors."]}, "run_times": {"this_property": ["Drawing of randomly displaced supercells: 1 s on 4 vCPUs (AMD EPYC).", "r²SCAN+rVV10 single point, 70 runs: from 6 s (32 atoms, 2×2×2 k-mesh) to 37 s (32 atoms, 3×3×3 k-mesh) on 16 vCPUs (AMD EPYC), summing to 16 min.", "r²SCAN+rVV10 single point, 84 runs: from 10 s (16 atoms, 2×2×2 k-mesh) to 36 s (28 atoms, 8 k-points) on 4 vCPUs (AMD EPYC), summing to 30 min.", "r²SCAN DFPT permittivity and Born charges with their ground state (4 atoms, 450 k-points, further k-points of its own for the field's response): 24 s on 16 vCPUs (AMD EPYC).", "phono3py and FourPhonon, phonon Boltzmann transport with three-phonon scattering and randomly sampled four-phonon processes, after a fit of force constants to given forces (4 atoms, 3,971 three-phonon q-points): 4.8 min on 16 vCPUs (AMD EPYC).", "Together these used 7.8 vCPU-hours."]}}